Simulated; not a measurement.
{"step": "C2H6* → 2 CH3*", "face": "Ru(10-15)", "about": "Part of a network of reactions for the thermal atomic layer deposition of Ru on itself. The slab was cut from the crystal at rev-vdW-DF2's lattice (a = 2.711, c = 4.276 Å), and is 7.2 Å thick, with its lowest 50% of atoms held. It has narrow (0001) terraces, between steps of both close-packed sorts. In rev-vdW-DF2's tests of this slab with Cl, CO and an adatom, a finer k-mesh than the energies' moved an energy of adsorption by up to 0.01 eV (0.6%), a wider cell (where the site was the same) by 0.01 eV (0.6%), and more held layers by 0.13 eV (7.0%), where the percentages are of those energies' mean size.", "method": "Plane-wave PAW DFT in our DFT code. rev-vdW-DF2 made the structures and vibrations, from starts that learned potentials proposed, and r²SCAN+rVV10, optB88-vdW and RPBE are single points on those structures. optB88-vdW is close kin to rev-vdW-DF2, so their agreement shows little, and RPBE has no dispersion, so it binds large fragments too weakly. A star marks what is adsorbed. Each fragment is alone in its cell on a clean face, where a film that grows is crowded and rough. Energies are electronic, with no zero-point energy unless they say so. The slab is Ru80, with its lowest 40 atoms held, in a cell of 1.35 nm² by 25 Å, with a dipole correction. Its k-mesh is 2×2 shifted for structures and 3×3 for energies, which are extrapolated from a Gaussian smearing of 0.2 eV. Each energy had a search for lower electronic states. rev-vdW-DF2's also tested for a magnet, and the other methods have spin only where it found one. Wavenumbers are with the slab held still, so by the reduced mass the stretch of a bond to one of its atoms is too low, by up to about half where that atom is much the lighter. Reactants and products are each at their lowest found, and apart, from runs that aren't among those timed here. Free molecules and solids were relaxed in rev-vdW-DF2 too, in cells and meshes of their own, and each method has one cutoff for them and the slab. Atoms count as bonded within 1.22 times the sum of their covalent radii plus 0.1 Å, and hollows of different stacking aren't told apart.", "search": "The learned potential PET-MAD began 18 scans and 40 guesses with the bonds half made, and refined the lowest, which it also tried at 24 other places. Another learned potential climbed from 32 copies of the lowest tops. DFT tried 3 of the lowest paths, and a lower one may exist. Moves between sites and conformers are taken to be faster than the step. One calculator jumped between all these structures, which is the likely cause of any warning on its trajectory's energy.", "known_errors": ["Against 15 barriers of small molecules on Ru, Rh, Ir and NiAl, derived from measurements (three are those of functionals that match molecular beams, one of them RPBE), the mean absolute error was 0.41 eV (46% of the mean size) in rev-vdW-DF2, 0.50 (55%) in r²SCAN+rVV10, 0.35 (39%) in optB88-vdW and 0.16 (18%) in RPBE. On average rev-vdW-DF2 put the 7 from the gas 0.56 eV (77%) too low, the 5 splittings on the surface 0.29 eV (31%) too low and the 3 recombinations 0.28 eV (22%) too high. In rev-vdW-DF2, 29 differences between them of over 0.2 eV (0.87 on average) were 58% off, and 86% had the right sign. So rev-vdW-DF2 missed our pass mark (0.2 eV and 25%, with differences under 50% off and 85% right in sign). RPBE met it. Trends between faces are barely tested. No measured case had a halogen, a precursor or a large ligand, or was on Mo or a silicide.", "A random 162 steps were searched again on PET-MAD alone, about three times as hard and from another seed. In rev-vdW-DF2 its top was over 0.1 eV lower (about 14% of a typical barrier) in 24, and that much higher in 11. Only 10 of the lower ones were converged saddles that lead to the products, and those were at most 0.5 eV lower.", "As a test of the program alone, VASP made r²SCAN+rVV10 single points on the same structures for 1099 steps of smaller fragments without spin. Its barriers differed from our DFT code's by a mean 0.004 eV (0.6% of their mean size), and by at most 0.03."], "outcome": "The top is a saddle that was converged on DFT's forces, with a negative curvature along its mode. DFT relaxations from its two sides gave the structures before and after it. Those could stop at 0.05 eV/Å, so either may be a shelf and no true minimum.", "top_above_the_reactants_eV": {"rev-vdW-DF2": 1.47, "r²SCAN+rVV10": 1.55, "optB88-vdW": 1.52, "RPBE": 1.69, "range": "0.22 eV, 14% of their mean size (0.08 eV without RPBE)"}, "top_above_the_free_molecule_eV": {"rev-vdW-DF2": 0.99, "r²SCAN+rVV10": 0.9, "optB88-vdW": 1.03, "RPBE": 1.81, "range": "0.91 eV, 77% of their mean size (0.13 eV without RPBE)", "signs": "agree"}, "reaction_energy_eV": {"rev-vdW-DF2": -0.57, "r²SCAN+rVV10": -0.66, "optB88-vdW": -0.5, "RPBE": -0.43, "range": "0.23 eV, 43% of their mean size (0.16 eV without RPBE)", "signs": "agree"}, "rates": {"about": "By transition-state theory, at kT/h over the highest in free energy of the top and the two sides, with no tunnelling, diffusion or count of equivalent paths. Where two fragments meet, a constant is per site, and is to be multiplied by both coverages. The adsorbate's atoms vibrate harmonically on a rigid slab, with imaginary modes and those under 50 cm⁻¹ raised to that, which understates the entropy of what is loosely bound.", "°C": [200, 300, 400], "forward": {"rev-vdW-DF2_zero_point_change_to_the_top_eV": -0.16, "rev-vdW-DF2_prefactor_over_the_top_at_300_°C_per_s": "2.9e+12", "log10_rate_constant_per_s": {"rev-vdW-DF2": [-1.5, 1.0, 2.8], "r²SCAN+rVV10": [-2.4, 0.2, 2.1], "optB88-vdW": [-2.1, 0.5, 2.4], "RPBE": [-3.9, -1.0, 1.1], "range": [2.4, 2.0, 1.7], "range_without_RPBE": [0.9, 0.8, 0.7]}}, "backward": {"rev-vdW-DF2_zero_point_change_to_the_top_eV": 0.0, "rev-vdW-DF2_prefactor_over_the_top_at_300_°C_per_s": "1.5e+13", "log10_rate_constant_per_s": {"rev-vdW-DF2": [-8.6, -4.8, -2.1], "r²SCAN+rVV10": [-10.4, -6.3, -3.4], "optB88-vdW": [-8.4, -4.6, -2.0], "RPBE": [-9.5, -5.5, -2.7], "range": [2.0, 1.7, 1.4], "range_without_RPBE": [2.0, 1.7, 1.4]}}, "from_the_gas": {"about": "Of an ideal gas that is trapped at every collision, and then either leaves or takes this step, on 15 sites a nm².", "collisions_per_site_and_s_at_10_Pa": [15000.0, 13000.0, 12000.0], "log10_chance_per_collision": {"rev-vdW-DF2": [-11.3, -9.6, -8.3], "r²SCAN+rVV10": [-10.4, -8.8, -7.7], "optB88-vdW": [-11.8, -10.0, -8.7], "RPBE": [-20.1, -16.8, -14.5], "range": [9.7, 8.0, 6.8], "range_without_RPBE": [1.4, 1.2, 1.0]}}}, "in_rev-vdW-DF2": {"apart": {"C2H6*": "no bond to the slab", "CH3*": "C to 2 Ru; H to 1 Ru"}, "along_the_path": {"before": {"eV_against_the_top_on_the_structures_mesh": -1.4, "parting_C1–C5_Å": 1.52, "bonded": "no bond to the slab"}, "top": {"eV_against_the_top_on_the_structures_mesh": 0.0, "parting_C1–C5_Å": 2.03, "bonded": "C to 1 Ru (×2)"}, "after": {"eV_against_the_top_on_the_structures_mesh": -1.24, "parting_C1–C5_Å": 3.29, "bonded": "C to 2 Ru; H to 1 Ru; C to 3 Ru"}}, "at_the_top": {"bonds_to_the_slab_Å": {"C1–Ru(s)": [2.09], "C5–Ru(s)": [2.24]}, "own_bonds_Å": {"C1–H2": 1.1, "C1–H3": 1.1, "C1–H4": 1.2, "C5–H6": 1.12, "C5–H7": 1.09, "C5–H8": 1.09}, "bader_charge_e": -0.16, "bader_charges_e": {"C1": -0.19, "H2": 0.04, "H3": 0.04, "H4": 0.02, "C5": -0.18, "H6": 0.04, "H7": 0.03, "H8": 0.03}, "work_function_eV": {"clean": 4.87, "with_it": 4.5}, "d_band_centre_of_the_bonded_atoms_when_clean_eV": -1.32, "largest_move_of_a_slab_atom_Å": 0.11, "wavenumbers_cm-1": "614i 59i 86 98 139 325 340 358 624 751 759 823 1150 1173 1193 1343 1354 1388 1898 2763 2989 3016 3067 3088", "structure_Å": "C1 0.00 0.00 1.57; H2 -0.18 -0.94 2.10; H3 -0.38 0.87 2.12; H4 -0.69 -0.06 0.59; C5 1.95 0.23 2.10; H6 2.94 0.30 1.59; H7 1.96 -0.67 2.73; H8 1.79 1.14 2.68; Ru(s) 1.33 0.15 -0.04"}}, "notes": ["In RPBE the reactant lies above the free molecule at this structure, so that method's rates here mean little.", "No barrier was sought between the gas and its adsorbed state."], "run_times": ["a search for a fragment's poses with the learned potential PET-MAD (88 atoms): 339 s on 16 vCPUs (AMD EPYC).", "a search for a step's saddles with the learned potential PET-MAD (88 atoms): 2,138 s on 16 vCPUs (AMD EPYC).", "rev-vdW-DF2 search for a saddle and its ends in our DFT code, with the learned potential PET-MAD choosing the steps, 2 runs (88 atoms): 883 to 1,121 s each on 16 vCPUs (AMD EPYC).", "rev-vdW-DF2 relaxation of a slab in our DFT code (80 atoms): 45 s on 16 vCPUs (AMD EPYC).", "rev-vdW-DF2 single point on a slab in our DFT code, with a search for lower electronic states, 3 runs (80 to 88 atoms): 31 to 486 s each on 16 vCPUs (AMD EPYC).", "r²SCAN+rVV10 single point on a slab in our DFT code, with a search for lower electronic states, 2 runs (80 to 88 atoms): 170 to 912 s each on 16 vCPUs (AMD EPYC, Intel Xeon).", "optB88-vdW single point on a slab in our DFT code, with a search for lower electronic states, 2 runs (80 to 88 atoms): 45 to 94 s each on 16 vCPUs (AMD EPYC, Intel Xeon).", "RPBE single point on a slab in our DFT code, with a search for lower electronic states, 2 runs (80 to 88 atoms): 39 to 206 s each on 16 vCPUs (AMD EPYC, Intel Xeon).", "searches for saddles and their ends with a learned potential, and not DFT (88 atoms): 35 s on one shared H100.", "rev-vdW-DF2 force constants of an adsorbate by finite differences in our DFT code, 2 runs (88 atoms): 483 to 669 s each on 16 vCPUs (AMD EPYC)."]}